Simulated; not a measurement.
{"film": "amorphous Al₂SiO₅", "guest": "Hf", "method": "Plane-wave PAW DFT in our DFT code, at Γ, in fixed periodic cells with one added atom of the guest. Many starts were proposed by a learned potential, and r²SCAN found every structure here, with a cutoff of 330 eV, coarse grids and a held total spin. Energies are single points at those structures, with a free spin and the program's search for lower electronic states, in r²SCAN, r²SCAN+rVV10 and PBEsol at 570 eV, and in HSE06 and DD-PBE0 at 510 eV. (The cutoffs are smooth, and the program's warnings quote their upper ends, 10% higher.) Another method may prefer another site, spin or path than r²SCAN's. DD-PBE0 is PBE0 with 1/ε∞ of exact exchange, here 0.39. A full shell with a wide gap was tested for a magnetic state only in r²SCAN. There is no spin–orbit coupling, and no thermal or zero-point term. A cell's highest filled and lowest empty Kohn–Sham levels are given where they lie at the guest, shifted for its images, which can put them outside the gap.", "cells": "The film is modelled by 6 periodic cells, with no surface, which were chosen from 8 for a low energy, a wide gap and few dangling bonds. First the learned potential PET-MAD-S 1.6 quenched them from the melt at a median rate of about 70 K/ps, with springs to keep hot anions from pairing. r²SCAN, in an earlier build of our DFT code, then aged each by keeping whichever of over 100 local disturbances lowered it, and r²SCAN+rVV10 relaxed it to zero stress. This record uses 2 of them.", "check_against_measurements": "We found no measured energy of solution or charge level to check these against. Ten ions' bonds in silica, two silicate glasses and As₂Se₃ were a mean of 3.7% from those in X-ray absorption, and mostly too long, which missed our mark of 3%. The measured ions have compensating charges nearby, which these lack, and six are in a glass of another composition.", "known_errors": "Cells scatter by a median 0.14 eV, and in 10 trials another seed's first search moved the stablest energy by a mean of 0.15 eV (each about 6% of a typical one), and at worst by 0.65 eV. In cells four times as large, 9 energies at charge +1 moved by a mean of 0.02 eV (about 1%), 16 at +2 by 0.10 eV (2%), and 10 at higher charges by 0.25 eV (5%), and at worst by 0.53 eV. About a tenth of charged sites have a potential that is centred away from the guest, and can be further off. VASP's r²SCAN, at the same structures, differed from 21 energies of solution by a mean of 0.04 eV (1.5%). A search twice as hard found a site over 0.1 eV lower for 16 of 81 charges, and ended that much higher for 3. Real films have rarer and deeper sites, and other defects, than a few small cells do, and their density may differ.", "film_alone": {"atoms_in_a_cell": {"Al": 28, "O": 70, "Si": 14}, "density_g_per_cm3": 2.85, "r²SCAN_permittivity_at_Γ_as_a_median_of_three_cells": {"static": 6.53, "optical": 2.55}, "gap_at_Γ_eV": {"r²SCAN": 4.64, "r²SCAN+rVV10": 4.55, "PBEsol": 3.92, "HSE06": 5.75, "DD-PBE0": 7.94}}, "definitions": "An energy of solution is that of moving one atom from its own crystal (hcp Hf, relaxed in each semilocal method on a dense mesh), or from the vacuum, to the lowest site found in a cell. Any electrons go to or from the middle of that method's gap. A real contact sets another Fermi level, and each eV higher adds the charge × 1 eV, so a negative energy needn't mean that the metal dissolves. A charge is the whole cell's, and needn't be the guest's oxidation state. Its images are corrected by Kumagai and Oba's scheme. Charges from 0 to +3 were tried. A learned potential relaxed over 100 starts in a cell, in its voids and its bonds, and at each charge r²SCAN relaxed the lowest few and some others. In cell 1 r²SCAN also started from low sites found there for W, Ga and Mn. In cell 2 r²SCAN also started from low sites found there for Ni, Mg and Rh. The guest replaces no atom, so a slow reaction with the film could end lower. A charge has values only if r²SCAN leaves no loose electron, hole or spin in the film in at least half of the cells, though the film's own bonds may take up or give a pair of electrons. A level under 0 or over the gap lies in a band. Two of the film's atoms count as bonded up to 0.33 Å over their covalent radii's sum, unless both are Si, Ge, B or P and they share two or more N, O or C neighbours. A bond is listed as broken or made only if their distance also changes by over 0.5 Å, and a metal's contacts with metals, Si or Ge aren't listed.", "stablest_charge_at_mid-gap": {"r²SCAN": "+3", "r²SCAN+rVV10": "+3", "PBEsol": "+3", "HSE06": "+3", "DD-PBE0": "+3"}, "its_mean_energy_of_solution_eV": {"from_its_crystal": {"r²SCAN": -0.83, "r²SCAN+rVV10": -1.15, "PBEsol": -0.82}, "from_the_free_atom": {"r²SCAN": -7.19, "r²SCAN+rVV10": -7.84, "PBEsol": -7.88, "HSE06": -7.52, "DD-PBE0": -8.23}}, "references'_moments_μB": {"the_free_atom": 2.0}, "mean_charge_levels_over_the_valence_edge_eV": {"r²SCAN": {"+3/+2": 2.72, "+2/+1": 2.97, "+1/0": 3.15}, "r²SCAN+rVV10": {"+3/+2": 2.71, "+2/+1": 2.96, "+1/0": 3.14}, "PBEsol": {"+3/+2": 2.17, "+2/0": 2.76}, "HSE06": {"+3/+2": 3.5, "+2/+1": 3.89, "+1/0": 4.04}, "DD-PBE0": {"+3/+2": 4.92, "+2/+1": 5.21, "+1/0": 5.46}}, "methods_agree_on": {"the_stablest_charge": true, "the_sign_from_its_crystal": true, "the_sign_from_the_free_atom": true}, "by_charge": {"0": {"mean_from_its_crystal_eV": {"r²SCAN": 1.05, "r²SCAN+rVV10": 0.83, "PBEsol": 0.99}, "mean_from_the_free_atom_eV": {"r²SCAN": -5.31, "r²SCAN+rVV10": -5.85, "PBEsol": -6.07, "HSE06": -4.71, "DD-PBE0": -4.54}, "r²SCAN_lowest_sites": {"cell 1": {"the_same_in_VASP_6.6.1_eV": 0.43, "film's_bonds_changed": {"broken": {"Al–O": 4, "Si–O": 4}, "made": {"Al–O": 4, "Si–O": 1, "Si–Si": 2}}, "neighbours_Å": "O 1.98, O 2.02, O 2.05, O 2.07, O 2.15", "guest's_Bader_charge_e": 2.71, "cell's_moment_μB": 0}, "cell 2": {"from_its_crystal_eV": 1.58, "film's_bonds_changed": {"broken": {"Al–O": 2, "Si–O": 5}, "made": {"Al–O": 1, "Si–O": 2, "Si–Si": 1}}, "neighbours_Å": "O 1.96, O 2.07, O 2.14, O 2.25, O 2.35, O 2.62, O 2.84", "cell's_moment_μB": 0, "lowest_empty_level": {"over_the_film's_valence_edge_eV": 4.7, "share_on_the_guest": 0.49}, "atoms_within_3.6_Å_of_the_guest_xyz": "O -0.45 0.00 1.91; O -0.41 -0.91 -1.81; O -1.90 0.99 0.02; O -0.39 -2.19 0.37; O 0.75 2.23 -0.10; O 1.72 0.84 -1.79; O -0.75 1.74 -2.12; Si 0.81 2.18 -1.76; Al 1.27 -2.27 1.40; Al -0.04 -2.69 -1.71; Al -1.92 2.49 -0.86; Al -0.89 0.19 -3.17; Si -1.39 -0.26 3.14; O -3.33 -1.09 -0.12; O 1.65 -2.84 -1.32"}}}, "+1": {"mean_from_its_crystal_eV": {"r²SCAN": 0.22, "r²SCAN+rVV10": -0.03, "PBEsol": 0.25}, "mean_from_the_free_atom_eV": {"r²SCAN": -6.14, "r²SCAN+rVV10": -6.72, "PBEsol": -6.81, "HSE06": -5.87, "DD-PBE0": -6.03}, "r²SCAN_lowest_sites": {"cell 1": {"the_same_in_VASP_6.6.1_eV": 0.5, "charge_correction_in_that_eV": 0.36, "film's_bonds_changed": {"broken": {"Al–O": 3, "Si–O": 1}, "made": {"Al–O": 3}}, "guest's_Bader_charge_e": 2.06, "cell's_moment_μB": 1.0, "guest's_Hirshfeld_moment_μB": 0.69, "highest_filled_level": {"over_the_film's_valence_edge_eV": 2.97, "share_on_the_guest": 0.62}}, "cell 2": {"from_its_crystal_eV": -0.1, "charge_correction_in_that_eV": 0.33, "film's_bonds_changed": {"broken": {"Al–O": 5, "Si–O": 1}, "made": {"Al–O": 1}}, "neighbours_Å": "O 2.04, O 2.13, O 2.17, O 2.22, O 2.25, O 2.45", "guest's_Bader_charge_e": 2.21, "cell's_moment_μB": 1.0, "guest's_Hirshfeld_moment_μB": 0.68, "highest_filled_level": {"over_the_film's_valence_edge_eV": 2.72, "share_on_the_guest": 0.61}}}}, "+3": {"mean_from_its_crystal_eV": {"r²SCAN": -0.83, "r²SCAN+rVV10": -1.15, "PBEsol": -0.82}, "mean_from_the_free_atom_eV": {"r²SCAN": -7.19, "r²SCAN+rVV10": -7.84, "PBEsol": -7.88, "HSE06": -7.52, "DD-PBE0": -8.23}, "r²SCAN_lowest_sites": {"cell 1": {"the_same_in_VASP_6.6.1_eV": -1.15, "charge_correction_in_that_eV": 1.85, "film's_bonds_changed": {"broken": {"Al–O": 6, "Si–O": 1}, "made": {"Al–O": 6, "Si–O": 1}}, "neighbours_Å": "O 2.06, O 2.15, O 2.17, O 2.19, O 2.20, O 2.89", "guest's_Bader_charge_e": 2.22, "cell's_moment_μB": 1.0, "guest's_Hirshfeld_moment_μB": 0.68, "highest_filled_level": {"over_the_film's_valence_edge_eV": 1.87, "share_on_the_guest": 0.61}}, "cell 2": {"from_its_crystal_eV": -0.48, "charge_correction_in_that_eV": 2.34, "film's_bonds_changed": {"broken": {"Al–O": 5}, "made": {"Al–O": 2}}, "neighbours_Å": "O 2.04, O 2.08, O 2.10, O 2.18, O 2.21, O 2.25, O 2.57", "guest's_Bader_charge_e": 2.75, "cell's_moment_μB": 1.0, "guest's_Hirshfeld_moment_μB": 0.01, "atoms_within_3.6_Å_of_the_guest_xyz": "O -1.39 1.35 0.65; O -1.85 -0.55 -0.77; O -0.31 -1.14 1.73; O 0.29 -2.11 -0.45; O 2.19 -0.18 0.27; O 0.97 1.80 0.93; O 0.35 -0.69 -2.45; Si 2.40 1.08 1.33; Al 0.46 -2.77 1.21; Al -0.49 2.81 1.17; Si 0.23 -2.26 -2.09; Al -2.95 0.90 -0.33; Si -1.00 -0.85 3.20; Al -2.50 -2.11 -1.23; O 2.14 -2.35 1.65"}}}}, "doubts": ["The cells are too small for a higher charge, which may be stabler.", "Some of these results are doubtful; see the notes after them."], "notes_on_the_results": {"doubts": ["At charge +3 in cell 2, in PBEsol, an electron lies in the film, away from the guest.", "At charge +3 in cell 2, in r²SCAN, r²SCAN+rVV10, HSE06 and DD-PBE0, much of the spin lies in the film, away from the guest."]}, "run_times": ["relaxations with a learned potential, and not DFT, 16 runs (113 atoms): 4 to 14 s each on one shared H100.", "relaxations at each charge, in r²SCAN at the searches' cutoff, in our DFT code, 2 runs (113 atoms): 148 to 167 s each on one H100.", "relaxations at each charge, in r²SCAN at the searches' cutoff, in our DFT code, 9 runs (113 atoms): 215 to 1,219 s each on 4 vCPUs (AMD EPYC 9755).", "single points in r²SCAN, then r²SCAN+rVV10, then PBEsol, with the search for lower states, in our DFT code, 10 runs (112 to 113 atoms): 40 to 298 s each on 8 vCPUs (AMD EPYC, AMD EPYC 9755).", "single points in HSE06, then DD-PBE0, with the search for lower states, in our DFT code, 2 runs (112 atoms): 13 to 15 s each on one H200.", "relaxations of the film with the guest taken out, in r²SCAN at the searches' cutoff, in our DFT code, 2 runs (112 atoms): 589 to 818 s each on 4 vCPUs (AMD EPYC 9755).", "single points in r²SCAN, with the search for lower states, in our DFT code, 2 runs (112 atoms): 157 to 208 s each on 8 vCPUs (AMD EPYC 9755).", "single points in HSE06, then DD-PBE0, with the search for lower states, in our DFT code, 8 runs (113 atoms): 22 to 34 s each on one H100.", "the free atom in r²SCAN, in our DFT code (1 atoms): 132 s on 8 vCPUs (AMD EPYC).", "the free atom in r²SCAN+rVV10, in our DFT code (1 atoms): 177 s on 8 vCPUs (AMD EPYC).", "the free atom in PBEsol, in our DFT code (1 atoms): 54 s on 8 vCPUs (AMD EPYC).", "the free atom in HSE06, in our DFT code (1 atoms): 108 s on 8 vCPUs (AMD EPYC).", "the free atom in DD-PBE0, in our DFT code (1 atoms): 253 s on 8 vCPUs (AMD EPYC).", "the guest's own crystal, relaxed in r²SCAN, in our DFT code (2 atoms): 23 s on 8 vCPUs (AMD EPYC).", "the guest's own crystal, relaxed in r²SCAN+rVV10, in our DFT code (2 atoms): 26 s on 8 vCPUs (AMD EPYC).", "the guest's own crystal, relaxed in PBEsol, in our DFT code (2 atoms): 13 s on 8 vCPUs (AMD EPYC)."]}